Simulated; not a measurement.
{"title": "Selective deposition: binding and first reactions of Ru(tmm)(CO)₃ [tricarbonyl(trimethylenemethane)ruthenium] on TiN(111), with a full layer of F in the places of the next N", "notation": "A star marks what is bound to the surface. tmm is trimethylenemethane and CO is carbonyl.", "series": [{"series": "Selective deposition: Ru(tmm)(CO)₃ [tricarbonyl(trimethylenemethane)ruthenium] on each surface", "what_changes": "the surface"}, {"series": "Selective deposition: each precursor on TiN(111), with a full layer of F in the places of the next N", "what_changes": "the precursor"}], "method": {"slab": "The slab was cut from the bulk crystal, with 7 atomic layers, of which 4 are Ti. The lowest 3 are held at the bulk's places. A held layer of O covers its back. For this record DFT relaxed all but the 48 held atoms of the slab's 108 (Ti₄₈N₃₆O₁₂F₁₂), in a periodic cell of 10.35 by 10.35 Å at 120° (0.93 nm²) that is 30 Å high.", "dft": "Plane-wave PAW DFT, with a cutoff of 570 eV (around which the plane waves fade out), a 3×3 mesh of k-points shifted from Γ by 0.5 and 0.5 of a step, Gaussian smearing of 0.2 eV and a dipole correction. Each gas is one molecule in a box, at the same cutoff. Structures were converged on r²SCAN+rVV10's own forces, to 0.03 eV/Å unless a doubt says otherwise, by our optimiser, in which a learned potential only chooses the next point. Each energy is then a single point with a search for lower electronic states, magnetic ones included. The values in optB88-vdW, rev-vdW-DF2 and RPBE are such single points on r²SCAN+rVV10's structures, and not those methods' own minima or saddles. RPBE has no dispersion term, so can put a state that dispersion binds, as it does a large adsorbed molecule, far too high.", "search_for_poses": "Poses of the whole molecule were proposed by the learned potential PET-MAD-S 1.6.0 and another learned potential, from 240 starts and by brief heating. DFT relaxed 6 of the lowest. The bound state is the lowest that stayed whole, of those and of the reactions' own starts, and a lower one may exist.", "search_for_reactions": "The sorts of reaction were chosen by rule, from the molecule's groups and the face's sites. Each was searched with the potential PET-MAD (PET-MAD-S 1.6, learned from r²SCAN without spin), with D3(BJ) added, from many docked starts at a few sites of each kind and from the lowest poses, by climbing from half-made bonds and by driving them. DFT followed the likeliest paths of the likeliest sorts, going by their tops and by how firmly their products are held. A product is its own path's, where one was joined, and a lower one may lie at another site. A saddle has a negative curvature in DFT, and was followed down on both sides. No barrier was searched for between the gas, the bound state and a path's own start. A lower path, or another reaction altogether, may exist.", "warnings": "The optimiser's points go through the program's interface for dynamics, which can warn of a trajectory's energy whenever the search jumps to an unrelated structure. A real change of electronic state at a given structure shows against its single point, and is then listed as a doubt.", "states": "All of these are r²SCAN+rVV10's, unless a key names another method. An atom's number is its place in the cell, and a bonded neighbour is any atom within about 1.3 times the sum of the covalent radii, which at a saddle can be a mere contact. An imaginary wavenumber is from DFT's curvature along a direction that the optimiser's model gave, so its size is a lower limit. Where a molecule has no bound empty level, its LUMO is a state of its box. The dipole is the whole cell's, and is positive where its positive end is on top. Lists of vibrations hold the other atoms still, and so can give a smaller imaginary one. Positions are those of the molecule and the atoms that hold it, with the vacuum along +z."}, "known_errors": ["This method's transition states missed our check against measurements: r²SCAN+rVV10 put 18 of 19, mostly of small molecules on silicon and metals, lower against the gas than experiments do, and was off by 0.38 eV on average (76% of their mean size, or 3.7 decades in a rate at 250 °C), and rev-vdW-DF2 by 0.30 eV (59%). A second check judged r²SCAN+rVV10's mean errors by pass marks that we fixed beforehand. Its measurements are mostly of small molecules, and its desorptions mostly of weakly bound ones, near 200 K. The 55 free-energy barriers to desorption from metals were 22% off, mostly too high, which passes, but is no better than guessing one value for all (rev-vdW-DF2 was 30% off, mostly too low, and misses). Without Au and Ag r²SCAN+rVV10's error is 32%, which would miss. The 31 on bare oxides and graphite were 18% off, which passes (rev-vdW-DF2 was 29% off, and misses). The 20 prefactors of desorption were 1.5 decades off, mostly too high, which only just passes, but is no better than guessing one value for all. The 16 free-energy barriers to a first reaction on metals were 26% off, mostly too low, which misses (rev-vdW-DF2 was 26% off, mostly too low, and misses). The 14 free-energy barriers to a layer's decomposition on metals were 51% off, mostly too high, which misses, and is no better than guessing one value for all (rev-vdW-DF2 was 50% off, and misses). The worst was four times too high, in a perfect layer that left its fragments no free site, and 3 more layers gave no value. The 10 chances that a precursor reacts at a collision were 4.2 decades off, too high in 8, which misses, and is no better than guessing one value for all (rev-vdW-DF2 was 4.0 decades off, too high in 8, and misses). About half of those references are our estimates from the dose that saturates a face, whereas the calculation is for its best site. The 12 chances that H₂ or CH₄ reacts at a collision with a metal were 1.6 decades off, too high in 12, which passes (rev-vdW-DF2 was 1.0 decades off, too high in 10, and passes). The 43 full layers' densities were 27% off, which misses. On metals the outcome was right for 42 of 43 molecules that react on heating, and 18 of 27 that leave whole, which misses. Another 5 of its slowest cases hadn't ended. No rate was checked for a precursor of Mo, Ru or Hf, on a native oxide, or for any precursor on a layer.", "In r²SCAN+rVV10, 39 bound states moved by 0.02 eV on average (1% of the binding), and by 0.2 eV at most. The tops of 34 fastest reactions moved by 0.11 eV (11% of the barrier): four were lower by 0.1 to 0.5 eV, and three were higher, the worst by 0.8 and 1.2 eV. Once a slower reaction's top fell by 0.5 eV, which made it the fastest. Both searches share their potentials and their rules for sites, so they can miss the same path.", "Outside the rates, energies are electronic ones, extrapolated to no smearing, with no zero-point, thermal or entropy terms and no spin–orbit coupling. They hold for this slab and coverage, and the slab's size wasn't varied for this case.", "The face is one ideal slab, without steps, defects or impurities other than any that its description names, and it carries one such molecule in each cell.", "These are calculated steps on ideal slabs, and no forecast of whether or where a film grows, even where the methods agree. A rule that we built on such steps called 22 of 50 published cases of selective deposition rightly (44%), where always saying “no selectivity” gets 25."], "doubts": ["The full, ordered layer is an idealised ending."], "binding": {"value": {"quantity": "adsorption energy, which is negative where it binds. With its sign turned it's the barrier to desorption, if none lies in the way of adsorption", "eV": {"r²SCAN+rVV10": -0.44, "optB88-vdW": -0.5, "rev-vdW-DF2": -0.31, "RPBE": 0.28}, "agreement": "The slab's 3 methods with dispersion agree on the sign, and span 0.19 eV, or 43% of r²SCAN+rVV10's value. RPBE, without dispersion, has the opposite sign to r²SCAN+rVV10."}, "relaxed_poses_above_the_lowest_in_r²SCAN+rVV10_eV": "0.00, 0.01, 0.02, 0.03, 0.03, 0.03. These are the relaxations' own energies, before any search for a lower magnetic state.", "held_by": "no bond or hydrogen bond, going by distances", "shortest_distances_Å": {"its O to the face's F": 2.89}, "states": {"the surface alone": {"bonded_neighbours_Å": {"F86": "Ti81 2.13, Ti74 2.13, Ti77 2.13", "F93": "Ti84 2.13, Ti80 2.13, Ti81 2.13"}, "bader_charges_e": {"F86": -0.79, "F93": -0.79}, "work_function_eV": 4.31, "dipole_e_Å": 0.85}, "the free molecule": {"bonded_neighbours_Å": {"Ru109": "C122 1.91, C120 1.91, C124 1.91, C111 2.08, C110 2.24, C113 2.24, C112 2.24", "O121": "C120 1.14", "O123": "C122 1.14"}, "bader_charges_e": {"Ru109": 0.9, "O121": -1.19, "O123": -1.19}, "homo_lumo_gap_eV": {"r²SCAN+rVV10": 5.03}}, "the bound molecule": {"bonded_neighbours_Å": {"F86": "Ti81 2.12, Ti77 2.13, Ti74 2.14", "F93": "Ti84 2.12, Ti81 2.13, Ti80 2.14", "Ru109": "C120 1.91, C122 1.91, C124 1.91, C111 2.08, C110 2.24, C112 2.24, C113 2.24", "O121": "C120 1.14", "O123": "C122 1.14"}, "bader_charges_e": {"F86": -0.8, "F93": -0.8, "Ru109": 0.9, "O121": -1.19, "O123": -1.19, "sum over the atoms from the gas": 0.01}, "work_function_eV": 3.66, "dipole_e_Å": 1.18}}, "vibrations": {"method": "r²SCAN+rVV10, harmonic, with imaginary wavenumbers written as negative", "moving_atoms": "C7H6O3Ru", "zero_point_energy_less_the_reactants_eV": 0.01, "wavenumbers_per_cm": [3222, 3222, 3220, 3130, 3126, 3126, 2118, 2037, 2036, 1507, 1493, 1493, 1368, 1368, 1045, 1045, 988, 965, 926, 897, 897, 825, 825, 796, 765, 572, 549, 549, 486, 486, 472, 472, 461, 440, 431, 431, 394, 351, 351, 113, 112, 108, 94, 91, 89, 44, 42, 33, 32, 13, 11]}, "positions_Å": "Ti74 -4.30 10.44 14.17; Ti77 -1.74 8.96 14.16; Ti80 0.87 10.47 14.17; Ti81 -1.73 11.94 14.16; Ti84 0.87 13.42 14.16; F86 -2.57 10.46 15.43; F93 -0.01 11.96 15.42; Ru109 -1.69 12.00 19.27; C110 -1.78 10.61 21.02; C111 -1.70 12.00 21.35; C112 -2.86 12.76 21.02; C113 -0.46 12.62 21.03; H114 -0.90 9.99 21.14; H115 -2.73 10.10 21.13; H116 -2.83 13.84 21.13; H117 -3.84 12.31 21.12; H118 -0.36 13.69 21.15; H119 0.46 12.05 21.15; C120 -3.17 11.25 18.33; O121 -4.10 10.78 17.85; C122 -0.28 11.08 18.35; O123 0.60 10.51 17.89; C124 -1.59 13.67 18.34; O125 -1.53 14.71 17.87"}, "reactions": [{"sort": "loss of its CO to the gas", "equation": "Ru(tmm)(CO)₃ → Ru(tmm)(CO)₂* + CO", "outcome": "DFT joined no sound path from the reactants to the product. A further search near the proposed top found a saddle.", "doubts": ["Some of these results are doubtful; see the notes after them."], "values": [{"quantity": "barrier, from the bound molecule to the highest saddle", "eV": {"r²SCAN+rVV10": 1.92, "optB88-vdW": 1.77, "rev-vdW-DF2": 1.89, "RPBE": 2.01}, "agreement": "The slab's 3 methods with dispersion span 0.15 eV, or 8% of r²SCAN+rVV10's value."}, {"quantity": "energy of the highest saddle, from the reactants apart", "eV": {"r²SCAN+rVV10": 1.49, "optB88-vdW": 1.26, "rev-vdW-DF2": 1.59, "RPBE": 2.29}, "agreement": "The slab's 3 methods with dispersion agree on the sign, and span 0.33 eV, or 22% of r²SCAN+rVV10's value. RPBE, without dispersion, has the same sign as r²SCAN+rVV10."}, {"quantity": "reaction energy with the by-product in the gas, from the reactants apart", "eV": {"r²SCAN+rVV10": 1.36, "optB88-vdW": 1.21, "rev-vdW-DF2": 1.48, "RPBE": 2.14}, "agreement": "The slab's 3 methods with dispersion agree on the sign, and span 0.27 eV, or 20% of r²SCAN+rVV10's value. RPBE, without dispersion, has the same sign as r²SCAN+rVV10."}], "states": [{"state": "the saddle", "lengths_Å": {"Ru109–F92": 3.05, "Ru109–C120": 3.31}, "imaginary_wavenumber_per_cm": 50, "bonded_neighbours_Å": {"F92": "Ti80 2.13, Ti83 2.15, Ti75 2.16", "Ru109": "C122 1.88, C124 1.89, C111 2.07, C113 2.12, C110 2.26, C112 2.28", "C120": "O121 1.13"}, "bader_charges_e": {"F92": -0.81, "Ru109": 0.82, "C120": 1.19}, "work_function_eV": 4.41, "dipole_e_Å": 0.8}, {"state": "the surface after the step", "is": "a minimum", "lengths_Å": {"Ru109–F92": 2.43}, "bonded_neighbours_Å": {"F92": "Ti75 2.16, Ti83 2.17, Ti80 2.17", "Ru109": "C122 1.88, C124 1.88, C111 2.07, C113 2.13, C112 2.26, C110 2.26"}, "bader_charges_e": {"F92": -0.81, "Ru109": 0.84}, "work_function_eV": 4.62, "dipole_e_Å": 0.69}], "vibrations_at_its_top": {"method": "r²SCAN+rVV10, harmonic, with imaginary wavenumbers written as negative", "moving_atoms": "C7H6O3Ru", "zero_point_energy_less_the_reactants_eV": -0.06, "wavenumbers_per_cm": [3223, 3214, 3209, 3129, 3116, 3111, 2162, 2049, 1994, 1503, 1501, 1485, 1383, 1353, 1051, 1043, 1015, 968, 960, 899, 857, 839, 802, 767, 741, 579, 564, 508, 505, 489, 473, 467, 435, 413, 342, 297, 226, 151, 122, 110, 102, 87, 75, 59, 56, 41, 32, 19, 16, 10, -56]}, "positions_Å": {"the saddle": "Ti75 8.61 2.95 14.19; Ti80 6.06 1.49 14.17; Ti83 8.62 0.03 14.17; F92 7.73 1.47 15.49; Ru109 6.97 0.90 18.39; C110 4.77 1.38 18.28; C111 5.46 1.84 19.43; C112 6.38 2.91 19.28; C113 5.97 0.76 20.26; H114 4.13 0.51 18.36; H115 4.52 2.09 17.50; H116 6.98 3.22 20.12; H117 6.19 3.66 18.52; H118 6.60 1.02 21.10; H119 5.38 -0.13 20.37; C120 8.98 3.46 17.78; O121 9.44 4.14 18.55; C122 6.76 -0.92 17.98; O123 6.54 -2.05 17.89; C124 8.74 0.73 19.02; O125 9.78 0.59 19.50", "the surface after the step": "Ti75 8.60 2.98 14.17; Ti80 6.05 1.49 14.17; Ti83 8.62 0.00 14.17; F92 7.77 1.49 15.49; Ru109 7.79 1.80 17.90; C110 8.94 -0.07 18.40; C111 7.73 0.13 19.11; C112 6.51 0.01 18.39; C113 7.77 1.30 19.97; H114 9.89 0.10 18.90; H115 8.96 -0.80 17.59; H116 5.58 0.24 18.88; H117 6.46 -0.72 17.58; H118 6.86 1.59 20.48; H119 8.69 1.53 20.49; C122 9.21 3.04 17.99; O123 10.06 3.79 18.19; C124 6.47 3.14 17.97; O125 5.68 3.97 18.13"}, "notes_on_the_results": {"doubts": ["Its saddle is that of one stage of the reaction, and wasn't joined to the reactants and the product, so a higher one may lie on the way."]}}], "other_sorts_that_were_searched": [{"sort": "scission of one of its C–H bonds", "equation": "Ru(tmm)(CO)₃ → C₇H₅O₃Ru* + H*, by C–H scission", "outcome": "The potential ranked it behind those above, so DFT didn't follow it."}], "rates": {"about": "Rates are by transition-state theory, from each named method's energies on r²SCAN+rVV10's structures, with a value for each temperature. The spread is the range of the methods' logarithms. rev-vdW-DF2 and optB88-vdW are close kin, so their agreement shows little. Gases are ideal, with their translation, rigid rotation, symmetry number and spin. Calculated vibrations are r²SCAN+rVV10's harmonic ones, of the whole molecule and of the surface's light atoms that it engages. A small imaginary one counts as real, and any under 50 cm⁻¹ is raised to that. Every site is taken to cover 0.2 nm², to match the calculated one, to ignore its neighbours and to trap each molecule that strikes it while it's empty. Desorption follows from that by detailed balance. “At once” marks a constant over kT/h, about 10¹³ s⁻¹, where this theory fails and no spread is given. A reaction's rate is how fast an unreacted site is converted for good, if that were its only reaction. A product can fall back until its by-product leaves, or until a further step uses it up, which is assumed to take a second. Only the time that a site spends unreacted is counted, so a rate can exceed that step's. The rate includes the wait for a molecule, so it can't exceed the collisions, and methods that all reach that limit may still differ on the barrier. Tunnelling, other conformers and a weakly bound molecule's free gliding are left out, so the spread isn't the whole error. These are single steps on an ideal face, and not rates of growth.", "celsius": [150, 250, 350, 450], "gas_pressure_Pa": 10, "log10_collisions_with_a_site_per_second": [4.2, 4.2, 4.1, 4.1], "the_whole_molecule": {"vibrations": "calculated", "entropy_of_adsorption_J_per_mol_K_at_250_C_and_1_bar": -173, "desorption": {"log10_rate_constant_per_second": {"r²SCAN+rVV10": ["at once", "at once", "at once", "at once"], "rev-vdW-DF2": ["at once", "at once", "at once", "at once"], "optB88-vdW": [12.3, "at once", "at once", "at once"]}}, "log10_share_of_sites_taken_if_it_did_not_react": {"r²SCAN+rVV10": [-8.8, -9.7, -10.2, -10.6], "rev-vdW-DF2": [-10.4, -10.9, -11.3, -11.5], "optB88-vdW": [-8.1, -9.0, -9.7, -10.1], "spread": [2.3, 1.9, 1.6, 1.4]}}, "reactions": [{"equation": "Ru(tmm)(CO)₃ → Ru(tmm)(CO)₂* + CO", "vibrations": "calculated", "over_its_transition_state_from_the_bound_molecule": {"log10_prefactor_per_second_at_250_C": 14.1, "arrhenius_activation_energy_eV_at_250_C": {"r²SCAN+rVV10": 1.91, "rev-vdW-DF2": 1.87, "optB88-vdW": 1.75}, "log10_rate_constant_per_second": {"r²SCAN+rVV10": [-8.6, -4.2, -1.3, 0.9], "rev-vdW-DF2": [-8.2, -3.9, -1.0, 1.1], "optB88-vdW": [-6.7, -2.7, 0.0, 2.0], "spread": [1.9, 1.5, 1.3, 1.1]}}, "log10_chance_that_a_colliding_molecule_reacts_before_it_leaves": {"r²SCAN+rVV10": [-21.6, -18.1, -15.6, -13.8], "rev-vdW-DF2": [-22.8, -19.0, -16.4, -14.5], "optB88-vdW": [-19.0, -15.9, -13.8, -12.2], "spread": [3.8, 3.1, 2.6, 2.3]}, "log10_rate_per_site_per_second": {"r²SCAN+rVV10": [-17.4, -13.9, -11.5, -9.7], "rev-vdW-DF2": [-18.6, -14.8, -12.3, -10.4], "optB88-vdW": [-14.7, -11.7, -9.7, -8.1], "spread": [3.9, 3.1, 2.6, 2.3]}}]}, "run_times": ["placing of the adsorbate's starts, by geometry alone: 3 s on 4 vCPUs (AMD EPYC).", "relaxations with a learned potential, and not DFT, 2 runs (125 atoms): 3 to 49 s each on one shared H100.", "anneals by molecular dynamics, and relaxations with a learned potential, and not DFT, 2 runs (123 to 125 atoms): 60 to 70 s each on one shared H100.", "search for poses with the learned potential PET-MAD-S 1.6.0 and D3 (125 atoms): 918 s on 16 vCPUs (Intel Xeon).", "r²SCAN+rVV10 relaxation, with the learned potential PET-MAD choosing the steps, 11 runs (108 to 125 atoms): 150 to 1,073 s each on 16 vCPUs (AMD EPYC, Intel Xeon).", "r²SCAN+rVV10 single point, with a search for lower electronic states, 7 runs (108 to 125 atoms): 814 to 3,460 s each on 16 vCPUs (AMD EPYC, Intel Xeon).", "r²SCAN+rVV10 relaxation of a molecule in the DFT code, with the learned potential PET-MAD choosing the steps, 2 runs (2 to 17 atoms): 71 to 77 s each on 8 vCPUs (AMD EPYC, Intel Xeon).", "r²SCAN+rVV10 single point of a molecule in the DFT code, with a search for lower electronic states, 2 runs (2 to 17 atoms): 61 to 88 s each on 8 vCPUs (AMD EPYC, Intel Xeon).", "search for the step's paths with the learned potential PET-MAD and D3(BJ), 2 runs (125 atoms): 4,320 to 6,062 s each on 16 vCPUs (AMD EPYC, Intel Xeon).", "r²SCAN+rVV10 search for saddles and their ends in the DFT code, with the learned potential PET-MAD choosing the steps (125 atoms): 10,531 s on 32 vCPUs (AMD EPYC).", "search for the lowest product with the learned potential PET-MAD and D3(BJ) (125 atoms): 352 s on 16 vCPUs (Intel Xeon).", "r²SCAN+rVV10 search near a path's top in the DFT code, with the learned potential PET-MAD choosing the steps (125 atoms): 4,868 s on 16 vCPUs (Intel Xeon).", "rev-vdW-DF2 single point, with a search for lower electronic states, 4 runs (108 to 125 atoms): 376 to 1,788 s each on 16 vCPUs (AMD EPYC, Intel Xeon).", "optB88-vdW single point, with a search for lower electronic states, 4 runs (108 to 125 atoms): 308 to 1,714 s each on 16 vCPUs (AMD EPYC, Intel Xeon).", "RPBE single point, with a search for lower electronic states, 4 runs (108 to 125 atoms): 426 to 1,502 s each on 16 vCPUs (Intel Xeon).", "rev-vdW-DF2 single point of a molecule in the DFT code, with a search for lower electronic states, 2 runs (2 to 17 atoms): 34 to 53 s each on 8 vCPUs (Intel Xeon).", "optB88-vdW single point of a molecule in the DFT code, with a search for lower electronic states, 2 runs (2 to 17 atoms): 32 to 62 s each on 8 vCPUs (Intel Xeon).", "RPBE single point of a molecule in the DFT code, with a search for lower electronic states, 2 runs (2 to 17 atoms): 20 to 55 s each on 8 vCPUs (Intel Xeon).", "r²SCAN+rVV10 force constants by finite differences in the DFT code, 6 runs (123 to 125 atoms): 2,832 to 11,340 s each on 16 vCPUs (AMD EPYC, Intel Xeon).", "r²SCAN+rVV10 force constants by finite differences in the DFT code, 2 runs (2 to 17 atoms): 46 to 1,204 s each on 8 vCPUs (AMD EPYC, Intel Xeon)."]}